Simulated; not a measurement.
{"formula": "Bi2CdO6", "space_group": "P321", "property": "electric field gradients and quadrupole couplings", "method": {"name": "r²SCAN", "program": "dft", "known_error": "In our tests on 74 crystals, 83 quadrupole couplings of various elements lay typically 10% from the measured ones, and within 25% four times in five, though small ones can be far off."}, "notes": ["The gradients are for atoms at rest. Vzz is the tensor's principal value of largest size. A coupling is the size of eQVzz/h, for the isotope's tabulated quadrupole moment Q (Stone, IAEA, INDC(NDS)-0833, 2021, and for Bi arXiv:2503.19488). A site's number counts its element's sites in the structure's order. The gradients are calculated with harder PAW data than usual, which can change the gradients at elements other than Bi by about a tenth.", "Spin–orbit coupling is left out, which can move the gradients at and beside Bi. In our tests it moved some heavy elements' by next to nothing, and Bi's in Bi₂Se₃ by over half.", "The remaining notes are on the crystal's structure and ground state.", "The gap of an oxide of Zn, Cd, In or tetravalent Sn in r²SCAN is often half the real one."], "caution": "Some of these results are doubtful; see the notes after them.", "structure": {"cell": {"a": 9.336, "c": 4.971}, "sites": [["Bi", "1a", 0, 0, 0], ["Bi", "2d", "1/3", "2/3", 0.4946], ["Bi", "3f", 0.3017, 0, 0.5], ["Cd", "3e", 0.6307, 0, 0], ["O", "6g", 0.0978, 0.8841, 0.2384], ["O", "6g", 0.1177, 0.5258, 0.2689], ["O", "6g", 0.2196, 0.4451, 0.7244]], "relaxed_in": "r²SCAN", "starting_structure": "a calculated one from the Materials Cloud three-dimensional crystals database, as copied in the data set Massive Atomic Diversity"}, "values": {"sites": {"Bi1": {"Vzz_1e21_V_per_m2": -2.14, "asymmetry": 0.0, "Vzz_axis": "along c", "isotope": "209Bi", "quadrupole_coupling_size_MHz": 21.8, "highest_NQR_line_MHz": 3.63}, "Bi2": {"Vzz_1e21_V_per_m2": 14.7, "asymmetry": 0.0, "Vzz_axis": "along c", "isotope": "209Bi", "quadrupole_coupling_size_MHz": 150, "highest_NQR_line_MHz": 25.0}, "Bi3": {"Vzz_1e21_V_per_m2": -7.6, "asymmetry": 0.13, "Vzz_axis": "at 58° to its shortest bond (to O)", "isotope": "209Bi", "quadrupole_coupling_size_MHz": 77.6, "highest_NQR_line_MHz": 12.9}, "Cd": {"Vzz_1e21_V_per_m2": 1.9, "asymmetry": 0.63}, "O1": {"Vzz_1e21_V_per_m2": -12.6, "asymmetry": 0.94, "isotope": "17O", "quadrupole_coupling_size_MHz": 7.82, "highest_NQR_line_MHz": 2.09}, "O2": {"Vzz_1e21_V_per_m2": -12.0, "asymmetry": 0.42, "isotope": "17O", "quadrupole_coupling_size_MHz": 7.4, "highest_NQR_line_MHz": 2.15}, "O3": {"Vzz_1e21_V_per_m2": -12.2, "asymmetry": 0.59, "isotope": "17O", "quadrupole_coupling_size_MHz": 7.55, "highest_NQR_line_MHz": 2.14}}}, "ground_state": {"method": "r²SCAN", "program": "dft", "energy_above_hull_meV_per_atom": 37, "magnetic_order": "none"}, "notes_on_the_results": {"notes": ["By Löwdin's projections, Bi1's p orbital along the axis of Vzz holds 0.57 electrons, and the two across it 0.56 each on average; Bi2's p orbital along the axis of Vzz holds 0.55 electrons, and the two across it 0.57 each on average; Bi3's p orbital along the axis of Vzz holds 0.55 electrons, and the two across it 0.55 each on average. These counts move charge from anions to cations, so they compare only between sites with like neighbours, and to about 0.03 electron. In our tests an imbalance of under 0.2 electron followed the gradient poorly.", "Where the asymmetry is near 1, Vzz's sign and axis say little."]}, "run_times": {"this_property": ["r²SCAN single point with electric field gradients (27 atoms, 128 k-points, 800 eV cutoff): 37 s on 16 vCPUs (AMD EPYC).", "r²SCAN single point (27 atoms, 128 k-points): 20 s on 16 vCPUs (AMD EPYC).", "Together these used 15 vCPU-minutes."]}}